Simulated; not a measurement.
{"series": "Permittivity and gap: perovskite CaTiO₃, as a (111) film under biaxial strain", "what_changes": "the strain", "about": "These values are gathered from the members' own records, and the series may have further members that aren't given here. A pair of members is compared in the methods that have both. The methods disagree on it if two put it in opposite orders, each by more than any stated margin, and it's otherwise too close to tell if one is within that margin. Signs are counted likewise. A percentage is null where the mean size is within the margin. Agreement between methods doesn't show that they're right.", "quantities": [{"quantity": "1000 over the static permittivity normal to the film", "methods_and_checks": ["DFT in VASP at 0 K, in small ordered cells, from structures that the learned potential PET-MAD proposed. Each functional has its own relaxations. A ferroelectric cell's permittivity is that of one frozen domain. So a dopant or strain that makes it more polar can lower it here, and yet raise it at room temperature, by bringing the Curie point nearer. No such permittivity has a check against measurements. Of the checks against measurements that bear on such cells, r²SCAN+rVV10 passed 2 and missed 3, as the members' records say. Undoped CaTiO₃'s permittivity in r²SCAN+rVV10 is about 290 to 590 along its axes, against a measured 170 at room temperature (quoted by Železný and others)."], "agreement": {"margin": 0.3, "all methods": {"on_each_pair's_order": {"agree": 0, "disagree": 2, "too_close_to_tell": 1}}}}, {"quantity": "1000 over the mean static permittivity"}, {"quantity": "the permittivity between fields of ±1 MV/cm normal to the film", "methods_and_checks": ["DFT in VASP at 0 K, in small ordered cells, from structures that the learned potential PET-MAD proposed. Each functional has its own relaxations. Of the checks against measurements that bear on such cells, r²SCAN+rVV10 passed none and missed 1, as the members' records say."], "agreement": {"margin": 6.4, "all methods": {"on_each_pair's_order": {"agree": 3, "disagree": 0}}}}, {"quantity": "the gap, in eV", "methods_and_checks": ["DFT in VASP at 0 K, in small ordered cells, from structures that the learned potential PET-MAD proposed. Each functional has its own relaxations, but for the hybrids and any G₀W₀, which are on the r²SCAN+rVV10 structures. Of the checks against measurements that bear on such cells, HSE06 passed 1 and missed none, as the members' records say."], "agreement": {"margin": 0.02, "all methods": {"on_each_pair's_order": {"agree": 0, "disagree": 1, "too_close_to_tell": 2}}}}]}